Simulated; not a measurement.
{"material": "HfO2 with Ba on 3.12% of the cation sites and W on 3.12% of the cation sites, stress-free", "wanted": "its permittivity, stiffness and piezoelectric constants", "series": ["Fluorite oxides with 1 Ba on cation sites and 1 W on cation sites, in a cell of 32 formula units, stress-free: the host changes", "HfO2 with 1 X on cation sites and 1 W on cation sites, in a cell of 32 formula units, stress-free: the element X changes", "HfO2 with n Ba on cation sites and n W on cation sites, in a cell of 32 formula units, stress-free: the number n changes"], "method": "Plane-wave PAW DFT in our DFT code, at 0 K, in a neutral periodic cell of 32 formula units, Hf30BaWO64, with a smooth cutoff centred at 570 eV (510 in HSE06). Structures were searched with the learned potential PET-MAD, and relaxed on the forces of r²SCAN+rVV10. The cations are in one fixed quasi-random arrangement. The search for the tetragonal phase leans against forms in which Hf and Zr lose their eighth bond, so such a form can lie lower. The cell's edges are relaxed and its angles held, but for the monoclinic one. Values in r²SCAN, PBEsol, LDA and HSE06 are each relaxed again in that functional, on its own lattice. Gaps are between the last filled and the first empty level on four k-points that include Γ, after a search for lower electronic states. Optical permittivities and Born charges are by perturbation theory, on k-points that our DFT code refines. The ions' harmonic response, the stiffness and the Berry phases are by finite differences on the k-point (¼, ¼, ¼), and in HSE06 on those four points.", "definitions": "Permittivities are relative and at fixed strain, stiffnesses are at fixed field, and piezoelectric constants are the proper ones. All are those of one domain, with no part from moving walls, hopping defects or a change of phase. Axes 1, 2 and 3 are x, y and z, which lie along or near each cell's a, b and c. In the polar phase a is the long axis, and c points along the polarisation as counted from the fluorite structure. The tetragonal phase has a cell like the fluorite's, and its fourfold axis is that of its largest shift, which is usually a. d33f is along c, with the plane across it clamped. A mean is a third of the trace. The effective polar frequency is that at which one vibration with all the Born charges' strength would give the ions' part of the permittivity. The shifts are means along axis 3, for a field or a strain along it, and linearity is tested only there. Coordinations are Hoppe's effective ones.", "known_errors": ["Mean errors of r²SCAN+rVV10 against measurements at room temperature, with marks that were set beforehand: monoclinic and polar fluorites' static permittivity, 17% on 4 values (mark 25%); bulk yttria-stabilised zirconia's static permittivity, 21% on 4 values (mark 20%) and 44% on 1 change with doping, which misses; doped tetragonal and cubic films' static permittivity, 41% on 6 values (mark 25%), which misses; yttria-stabilised zirconia's optical permittivity, 9% on 1 value (mark 10%).", "For HfO2 and its alloys alone, the sizes were off by these amounts: static permittivity −31 to +145% (8 values).", "For ZrO2 and its alloys alone, the sizes were off by these amounts: static permittivity −11 to +27% (6 values); optical permittivity +9% (1 value).", "Laboratories differ by up to about half on these permittivities. Stiffnesses, piezoelectric constants, strained films and uncompensated vacancies weren't checked against measurements.", "Against denser k-meshes, in one or two doped cells, the semilocal permittivities, stiffnesses and e33 moved by 0.2% at most, and the shears' e by under 2%, but the one k-point splits tetragonal HfO2's two equal principal values by up to 6%.", "In 16 polar cells VASP, along our DFT code's patterns of shifts, differed on average by 2.9% in the ions' part of ε33, 3.7% in e33 and 0.6% in C33.", "In 3 doped hafnias, the standard deviation between two or three quasi-random arrangements was 0 to 2% in the monoclinic phase's mean static permittivity, 1 to 5% in the polar one's, 18 to 39% in the tetragonal one's and 7 to 43% in e33.", "In 5 doped zirconias, the standard deviation between two or three quasi-random arrangements was 0 to 1% in the monoclinic phase's mean static permittivity, 1 to 10% in the polar one's, 2 to 7% in the tetragonal one's and 3 to 32% in e33."], "doubts": ["Some of these results are doubtful; see the notes after them."], "phases": {"polar orthorhombic (Pca2₁)": {"mean_static_permittivity": {"r²SCAN+rVV10": 23.1, "r²SCAN": 24.2, "PBEsol": 24.5, "LDA": 23.0, "HSE06": 23.5}, "static_permittivity_11_22_33": {"r²SCAN+rVV10": [20.4, 25.4, 23.5], "r²SCAN": [20.8, 26.9, 24.9], "PBEsol": [21.6, 27.4, 24.5], "LDA": [20.6, 25.7, 22.6], "HSE06": [19.9, 26.0, 24.7]}, "mean_optical_permittivity": {"r²SCAN+rVV10": 4.8, "r²SCAN": 4.77, "PBEsol": 5.22, "LDA": 5.26, "HSE06": 4.46}, "e33_C_per_m2": {"r²SCAN+rVV10": -1.67, "r²SCAN": -1.64, "PBEsol": -1.56, "LDA": -1.69, "HSE06": -1.74}, "e31_C_per_m2": {"r²SCAN+rVV10": -2.33, "r²SCAN": -2.93, "PBEsol": -2.25, "LDA": -1.77, "HSE06": -3.19}, "e32_C_per_m2": {"r²SCAN+rVV10": -1.55, "r²SCAN": -1.64, "PBEsol": -1.48, "LDA": -1.39, "HSE06": -1.67}, "e15_C_per_m2": {"r²SCAN+rVV10": -0.29, "r²SCAN": -0.41, "PBEsol": -0.27, "LDA": -0.18, "HSE06": -0.47}, "e24_C_per_m2": {"r²SCAN+rVV10": 0.7, "r²SCAN": 0.67, "PBEsol": 0.73, "LDA": 0.77, "HSE06": 0.54}, "d33_pm_per_V": {"r²SCAN+rVV10": -2.7, "r²SCAN": -2.2, "PBEsol": -2.4, "LDA": -3.2, "HSE06": -2.5}, "d31_pm_per_V": {"r²SCAN+rVV10": -5.6, "r²SCAN": -9.1, "PBEsol": -5.6, "LDA": -3.2, "HSE06": -11.2}, "d32_pm_per_V": {"r²SCAN+rVV10": -1.1, "r²SCAN": -0.8, "PBEsol": -1.1, "LDA": -1.1, "HSE06": -0.4}, "d15_pm_per_V": {"r²SCAN+rVV10": -3.3, "r²SCAN": -5.1, "PBEsol": -3.3, "LDA": -1.9, "HSE06": -6.4}, "d24_pm_per_V": {"r²SCAN+rVV10": 7.7, "r²SCAN": 7.6, "PBEsol": 8.8, "LDA": 8.7, "HSE06": 6.0}, "d33f_pm_per_V": {"r²SCAN+rVV10": -4.6, "r²SCAN": -4.47, "PBEsol": -4.45, "LDA": -4.71, "HSE06": -4.72}, "C11_C22_C33_GPa": {"r²SCAN+rVV10": [342, 389, 365], "r²SCAN": [293, 382, 368], "PBEsol": [329, 372, 352], "LDA": [380, 394, 361], "HSE06": [267, 383, 371]}, "C23_C13_C12_GPa": {"r²SCAN+rVV10": [132, 98, 138], "r²SCAN": [129, 82, 118], "PBEsol": [130, 100, 134], "LDA": [139, 118, 158], "HSE06": [125, 69, 107]}, "C44_C55_C66_GPa": {"r²SCAN+rVV10": [92, 88, 127], "r²SCAN": [90, 78, 120], "PBEsol": [85, 81, 120], "LDA": [91, 92, 130], "HSE06": [91, 73, 119]}, "Hill_bulk_and_shear_moduli_GPa": {"r²SCAN+rVV10": [203, 108], "r²SCAN": [186, 103], "PBEsol": [197, 102], "LDA": [218, 109], "HSE06": [176, 102]}, "gap_eV": {"r²SCAN+rVV10": 2.53, "r²SCAN": 2.63, "PBEsol": 2.22, "LDA": 2.11, "HSE06": 3.84}, "lattice_constants_A": {"r²SCAN+rVV10": [5.255, 5.045, 5.071], "r²SCAN": [5.277, 5.057, 5.088], "PBEsol": [5.251, 5.044, 5.07], "LDA": [5.201, 5.004, 5.024], "HSE06": [5.28, 5.059, 5.091]}, "what_explains_them_in_r²SCAN+rVV10": {"volume_per_cation_site_A3": 33.61, "density_g_per_cm3": 10.345, "by_element": {"Ba": {"coordination": 6.9, "bond_A": 2.481, "bader_charge_e": 1.54, "mean_born_charge_e": 2.94, "shift_against_O_pm_per_MV_per_cm": 0.89, "shift_against_O_pm_per_percent_of_strain": -3.08}, "Hf": {"coordination": 6.6, "bond_A": 2.13, "bader_charge_e": 2.73, "mean_born_charge_e": 5.22, "shift_against_O_pm_per_MV_per_cm": 0.77, "shift_against_O_pm_per_percent_of_strain": -1.15}, "W": {"coordination": 6.2, "bond_A": 1.973, "bader_charge_e": 3.13, "mean_born_charge_e": 6.64, "shift_against_O_pm_per_MV_per_cm": 0.64, "shift_against_O_pm_per_percent_of_strain": -1.22}, "O": {"coordination": 3.3, "bond_A": 2.122, "bader_charge_e": -1.35, "mean_born_charge_e": -2.6}}, "largest_shear_stress_that_the_held_shape_leaves_GPa": 0.4, "anions'_mean_polar_shift_A": 0.283, "effective_polar_frequency_per_cm": 293, "ions'_part_of_the_permittivity_33": {"linear": 18.8, "between fields of ±1 MV/cm": 18.8}, "with_the_ions_clamped": {"e33_C_per_m2": 0.61, "C33_GPa": 444}, "ions'_part_of_e33_C_per_m2": {"linear": -2.28, "between strains of ±0.5%": -2.28}}}, "tetragonal (P4₂/nmc)": {"mean_static_permittivity": {"r²SCAN+rVV10": 35.6, "PBEsol": 36.9, "LDA": 36.4}, "static_permittivity's_principal_values": {"r²SCAN+rVV10": [20.4, 40.2, 46.1], "PBEsol": [22.0, 40.4, 48.3], "LDA": [23.9, 32.9, 52.4]}, "mean_optical_permittivity": {"r²SCAN+rVV10": 4.78, "PBEsol": 5.2, "LDA": 5.27}, "Hill_bulk_and_shear_moduli_GPa": {"r²SCAN+rVV10": [193, 68]}, "gap_eV": {"r²SCAN+rVV10": 3.25, "PBEsol": 2.91, "LDA": 2.88}, "lattice_constants_A": {"r²SCAN+rVV10": [5.208, 5.092, 5.081], "PBEsol": [5.201, 5.091, 5.079], "LDA": [5.107, 5.058, 5.05]}, "share_of_Hf_and_Zr_with_eight_bonds_of_those_that_vacancies_allow": {"r²SCAN+rVV10": 0.47, "PBEsol": 0.47, "LDA": 0.37}, "no_value": {"r²SCAN": "It distorted past our own limits for counting it as that phase. It ended 0.33 Å rms from the pure tetragonal phase, with 2 atoms over 0.7 Å from its sites, and 36% of the way to the polar phase.", "HSE06": "It relaxed to a structure nearer to the polar phase. It ended 0.16 Å rms from the pure polar phase, with 0 atoms over 0.7 Å from its sites, and 16% of the way to the Pbcn phase."}, "what_explains_them_in_r²SCAN+rVV10": {"volume_per_cation_site_A3": 33.69, "density_g_per_cm3": 10.32, "by_element": {"Ba": {"coordination": 7.9, "bond_A": 2.529, "bader_charge_e": 1.53, "mean_born_charge_e": 2.87, "shift_against_O_pm_per_MV_per_cm": 2.37}, "Hf": {"coordination": 6.5, "bond_A": 2.132, "bader_charge_e": 2.73, "mean_born_charge_e": 5.26, "shift_against_O_pm_per_MV_per_cm": 1.77}, "W": {"coordination": 5.0, "bond_A": 1.877, "bader_charge_e": 3.11, "mean_born_charge_e": 6.37, "shift_against_O_pm_per_MV_per_cm": 0.7}, "O": {"coordination": 3.2, "bond_A": 2.121, "bader_charge_e": -1.35, "mean_born_charge_e": -2.61}}, "largest_shear_stress_that_the_held_shape_leaves_GPa": 0.7, "anions'_mean_tetragonal_shift_along_a_b_c_A": [0.28, 0.08, 0.01], "effective_polar_frequency_per_cm": 225, "ions'_part_of_the_permittivity_33": {"linear": 41.1, "between fields of ±1 MV/cm": 42.8}}}, "monoclinic (P2₁/c)": {"mean_static_permittivity": {"r²SCAN+rVV10": 18.7, "r²SCAN": 19.3, "PBEsol": 19.7, "LDA": 18.7, "HSE06": 19.1}, "static_permittivity's_principal_values": {"r²SCAN+rVV10": [15.2, 19.6, 21.2], "r²SCAN": [15.7, 20.3, 22.1], "PBEsol": [16.0, 20.5, 22.5], "LDA": [15.2, 19.5, 21.4], "HSE06": [15.6, 19.6, 22.0]}, "mean_optical_permittivity": {"r²SCAN+rVV10": 4.69, "r²SCAN": 4.64, "PBEsol": 5.07, "LDA": 5.12, "HSE06": 4.32}, "Hill_bulk_and_shear_moduli_GPa": {"r²SCAN+rVV10": [168, 98]}, "gap_eV": {"r²SCAN+rVV10": 2.32, "r²SCAN": 2.33, "PBEsol": 2.01, "LDA": 1.97, "HSE06": 3.5}, "lattice_constants_A": {"r²SCAN+rVV10": [5.251, 5.112, 5.206], "r²SCAN": [5.298, 5.14, 5.203], "PBEsol": [5.266, 5.12, 5.198], "LDA": [5.204, 5.068, 5.163], "HSE06": [5.321, 5.155, 5.191]}, "what_explains_them_in_r²SCAN+rVV10": {"angles_deg": [90.0, 90.0, 98.8], "volume_per_cation_site_A3": 34.52, "density_g_per_cm3": 10.073, "by_element": {"Ba": {"coordination": 6.6, "bond_A": 2.469, "bader_charge_e": 1.53, "mean_born_charge_e": 2.9, "shift_against_O_pm_per_MV_per_cm": 0.57}, "Hf": {"coordination": 6.7, "bond_A": 2.127, "bader_charge_e": 2.72, "mean_born_charge_e": 5.17, "shift_against_O_pm_per_MV_per_cm": 0.54}, "W": {"coordination": 6.3, "bond_A": 1.975, "bader_charge_e": 3.13, "mean_born_charge_e": 6.74, "shift_against_O_pm_per_MV_per_cm": 0.54}, "O": {"coordination": 3.3, "bond_A": 2.122, "bader_charge_e": -1.35, "mean_born_charge_e": -2.57}}, "largest_shear_stress_that_the_held_shape_leaves_GPa": 0.8, "effective_polar_frequency_per_cm": 331, "ions'_part_of_the_permittivity_33": {"linear": 14.8, "between fields of ±1 MV/cm": 14.8}}}}, "changes": {"from": "HfO2, stress-free", "the polar phase's mean static permittivity": {"r²SCAN+rVV10": 2.2, "r²SCAN": 2.6, "PBEsol": 2.2, "LDA": 1.9, "HSE06": 2.7, "methods_agree_on_the_sign": "yes"}, "the polar phase's e33, in C/m²": {"r²SCAN+rVV10": -0.27, "r²SCAN": -0.37, "PBEsol": -0.22, "LDA": -0.22, "HSE06": -0.44, "methods_agree_on_the_sign": "yes"}, "the polar phase's d33 with its plane clamped, in pm/V": {"r²SCAN+rVV10": -1.18, "r²SCAN": -1.37, "PBEsol": -1.03, "LDA": -1.07, "HSE06": -1.61, "methods_agree_on_the_sign": "yes"}, "the tetragonal phase's mean static permittivity": {"r²SCAN+rVV10": -44.0, "PBEsol": -48.5, "LDA": -19.8, "methods_agree_on_the_sign": "yes"}, "the monoclinic phase's mean static permittivity": {"r²SCAN+rVV10": 1.4, "r²SCAN": 1.7, "PBEsol": 1.5, "LDA": 1.2, "HSE06": 2.1, "methods_agree_on_the_sign": "yes"}}, "r²SCAN+rVV10_structure_of_the_polar_phase": {"cell_A": [[10.51, 0.0, 0.0], [0.0, 10.089, 0.0], [0.0, 0.0, 10.142]], "fractional_positions": {"Ba": "0.9941 0.0013 0.9996", "Hf": "0.9814 0.9913 0.5003; 0.0161 0.7558 0.7471; 0.0141 0.7590 0.2491; 0.9861 0.4907 0.0016; 0.9845 0.4906 0.4999; 0.0213 0.2552 0.7426; 0.0166 0.2624 0.2561; 0.7644 0.9860 0.7460; 0.7640 0.9921 0.2544; 0.7370 0.7615 0.0075; 0.7335 0.7582 0.4987; 0.7658 0.4924 0.2481; 0.7264 0.2581 0.0048; 0.7328 0.2556 0.4968; 0.4842 0.9911 0.9992; 0.4827 0.9934 0.4999; 0.5112 0.7591 0.7468; 0.5159 0.7610 0.2487; 0.4830 0.4932 0.0016; 0.4824 0.4958 0.4977; 0.5167 0.2551 0.7527; 0.5128 0.2601 0.2517; 0.2657 0.9873 0.7507; 0.2667 0.9907 0.2498; 0.2361 0.7541 0.9969; 0.2305 0.7593 0.4972; 0.2682 0.4880 0.7487; 0.2655 0.4942 0.2526; 0.2351 0.2637 0.0038; 0.2368 0.2567 0.4978", "W": "0.7685 0.4867 0.7515", "O": "0.8573 0.8350 0.8620; 0.8817 0.8514 0.6214; 0.8671 0.8563 0.3789; 0.8644 0.8391 0.1383; 0.9273 0.5754 0.8053; 0.8105 0.5839 0.5821; 0.9306 0.5910 0.3250; 0.8144 0.5851 0.0648; 0.8547 0.3594 0.8695; 0.8833 0.3579 0.6276; 0.8634 0.3584 0.3772; 0.8826 0.3580 0.1254; 0.9242 0.0924 0.7782; 0.8067 0.0824 0.5545; 0.9336 0.0911 0.3177; 0.7946 0.1010 0.0874; 0.6163 0.8820 0.8744; 0.6308 0.8926 0.6233; 0.6151 0.8928 0.3765; 0.6293 0.8999 0.1254; 0.6873 0.6356 0.8072; 0.5655 0.6606 0.5686; 0.6835 0.6597 0.3205; 0.5697 0.6596 0.0693; 0.6205 0.3998 0.8711; 0.6463 0.3977 0.6332; 0.6145 0.3957 0.3789; 0.6289 0.3961 0.1274; 0.6790 0.1537 0.8262; 0.5648 0.1633 0.5728; 0.6766 0.1618 0.3228; 0.5535 0.1681 0.0666; 0.3709 0.8530 0.8746; 0.3823 0.8548 0.6246; 0.3653 0.8561 0.3754; 0.3897 0.8571 0.1237; 0.4345 0.5918 0.8221; 0.3155 0.5918 0.5711; 0.4331 0.5932 0.3216; 0.3212 0.5919 0.0729; 0.3702 0.3559 0.8740; 0.3910 0.3572 0.6239; 0.3660 0.3575 0.3749; 0.3797 0.3572 0.1264; 0.4322 0.0879 0.8175; 0.3160 0.0892 0.5705; 0.4334 0.0907 0.3221; 0.3116 0.0862 0.0674; 0.1337 0.8749 0.8589; 0.1303 0.8946 0.6203; 0.1133 0.8958 0.3748; 0.1515 0.8712 0.1373; 0.1763 0.6429 0.8224; 0.0638 0.6585 0.5692; 0.1795 0.6578 0.3242; 0.0580 0.6649 0.0614; 0.1144 0.3881 0.8761; 0.1376 0.3928 0.6248; 0.1170 0.3959 0.3786; 0.1325 0.4194 0.1273; 0.1790 0.1527 0.8252; 0.0658 0.1649 0.5620; 0.1857 0.1602 0.3227; 0.0780 0.1951 0.0861"}}, "notes_on_the_results": {"doubts": ["In every method the tetragonal cell has distorted with the cell's own period, and only 37 to 47% of the Hf and Zr that could have eight bonds keep them. That can halve its permittivity."]}, "run_times": ["one phase's search with PET-MAD, and its r²SCAN+rVV10 relaxations in our DFT code, 6 runs (96 atoms): 219 to 1,302 s each on 8 vCPUs (AMD EPYC, Intel Xeon).", "r²SCAN+rVV10 relaxations and responses to fields and strains, for 3 phases, in our DFT code (96 atoms): 5,732 s on 16 vCPUs (AMD EPYC 9755).", "the phases relaxed again in r²SCAN, in our DFT code, with steps from PET-MAD (96 atoms): 346 s on 8 vCPUs (Intel Xeon).", "r²SCAN relaxations and responses to fields and strains, for 2 phases, in our DFT code (96 atoms): 2,110 s on 16 vCPUs (AMD EPYC).", "the phases relaxed again in PBEsol, in our DFT code, with steps from PET-MAD (96 atoms): 172 s on 8 vCPUs (Intel Xeon).", "PBEsol relaxations and responses to fields and strains, for 3 phases, in our DFT code (96 atoms): 1,428 s on 16 vCPUs (AMD EPYC).", "the phases relaxed again in LDA, in our DFT code, with steps from PET-MAD (96 atoms): 271 s on 8 vCPUs (Intel Xeon).", "LDA relaxations and responses to fields and strains, for 3 phases, in our DFT code (96 atoms): 1,987 s on 16 vCPUs (AMD EPYC).", "HSE06 relaxations and responses to fields and strains, for 3 phases, in our DFT code (96 atoms): 519 s on one H100."]}